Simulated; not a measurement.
{"subject": "Segregation of P in place of Ir to the coincidence interface of IrAl(110) with O-terminated α-quartz SiO2(0001)", "series": ["Guests in place of Ir at the coincidence interface of IrAl(110) with O-terminated α-quartz SiO2(0001), in which the guest changes", "P in place of Ir at the interfaces of IrAl (CsCl type), in which the other material or the faces that meet changes"], "method": "Plane-wave PAW r²SCAN, at a cutoff of 570 eV, with no spin–orbit coupling, zero-point energy or entropy. The periodic cell has 228 sites and one guest for every 1.27 nm² of the interface, 8.5 Å from its images. Its size is fixed, and its second interface, whose atoms are held, is 12.9 Å away across the IrAl. The learned potential PET-MAD proposed forms at the interface from 61 starts. r²SCAN relaxed 7 of those forms, mostly the likeliest to be lowest. The perfect crystal, in a cell of 128 sites, was searched likewise. Throughout, the perfect crystal included, the guest replaces one Ir atom. It may prefer another sort of site, which isn't compared here. A guest beside a vacancy wasn't tried, and a large one may lie lower there. Nor was it tried on the sites of the SiO2 or inside that, where it may lie lower. Relaxations ran to 0.015 eV/Å, looser than the program's default, on 3 k-points with a Gaussian smearing of 0.25 eV. Each energy is a single point on 19 k-points, at a smearing of 0.15 eV, with a search for lower electronic states, extrapolated to no smearing. In those the program solves a few k-points and interpolates to the rest, which isn't its default, and the search's trials take a coarser mesh. The other cells' meshes are about as dense. The other methods are such single points on r²SCAN's lowest structures, scaled to their own volume of IrAl: PBEsol (510 eV, lengths × 0.9984) and RPBE (510 eV, lengths × 1.0128). Neighbours are an element's atoms up to 1.25 times as far as its nearest. A segregation energy is a form's energy less that of the guest's lowest form in the perfect crystal, so a negative one means that the interface binds it. Whether the guest would dissolve or precipitate isn't tested.", "known_errors": "In our tests on 6 cases at interfaces, twice the area moved the lowest segregation energy by 0.04 eV on average (8% of the mean size, and at most 0.11 eV), and the change in the work of separation by 0.07 eV on average (8% of the mean size, and at most 0.18 eV). Harder searches on other potentials found a form over 0.05 eV lower, in the bulk or at the interface, in none of 20 random cases, and on the faces in 4 of 20. None of those tests had a compound wire or SiO2. Perfect IrAl is barely stable against vacancies, and in r²SCAN slightly unstable. ", "lab_check": "Too few measurements could be compared to pass or fail our segregation energies at interfaces. Against the only one, a loosely measured enthalpy at Al's interface with Al₂O₃, r²SCAN bound the guest too weakly, by 57% of the measured size.", "clean_interface": {"method": "r²SCAN", "surface_cells_of_wire_and_partner": [10, 6], "angle_between_their_shortest_lattice_vectors_deg": 0.0, "wire_strain_percent": 0, "partner_principal_strains_percent": [1.4, -0.6], "wire_thickness_A": 12.9, "partner_thickness_A": 11.5, "wire_atoms_in_a_full_layer": 20, "wire_atoms_added_at_the_interface": 6, "wires_outer_layers": [{"atoms": 6, "spacing_from_the_partners_first_layer_A": 0.51}, {"atoms": 20, "spacing_from_the_partners_first_layer_A": 2.4}], "pairs_across_the_interface": {"Al-O": {"shortest_A": 1.7, "within_2.24_A": {"pairs_per_nm2": 14.2, "mean_A": 1.84}}, "Al-Si": {"shortest_A": 3.0}, "Ir-O": {"shortest_A": 3.05}, "Ir-Si": {"shortest_A": 4.02}}, "work_of_separation_J_m2": 6.38, "parted_face": "The faces keep the interface's own arrangement or number of atoms, so they aren't both perfect.", "work_of_adhesion_against_a_perfect_face_J_m2": 5.23, "work_of_parting_one_layer_within_the_wire_J_m2": 3.75, "bonds_that_the_partners_bare_face_formed_A": {"O-O": [1.61, 1.61, 1.61, 1.61, 1.62, 1.62]}, "partner": "Every layer of it has distorted, by 0.19 to 1.0 Å.", "found_by": "learned potentials' searches over translations and the number of the wire's formula units, with the lowest forms relaxed in r²SCAN. The orientation and termination were chosen, and the interface was kept sharp.", "antisites": "The clean interface already has Ir on sites of the crystal's Al (1.3 to 1.4 Å from the plane). Sites here are named by their atoms in the clean cell. So a guest or vacancy in such an atom's place is really on the other sublattice, and its binding includes that antisite's removal, while the other element in its place restores the crystal's order."}, "doubts": ["Some of these results are doubtful; see the notes after them."], "in_the_perfect_crystal": [{"form": "in place of Ir", "r²SCAN": {"site_without_the_guest": {"neighbours": "8 Al at a mean 2.59 Å and 6 Ir at a mean 2.99 Å", "Voronoi_volume_A3": 13.4}, "guest_to_neighbours_A": {"Al": [2.6, 2.6, 2.6, 2.6, 2.6, 2.6, 2.6, 2.6], "Ir": [3.01, 3.01, 3.01, 3.01, 3.01, 3.01]}, "guest_Voronoi_volume_A3": 13.6, "largest_move_of_the_host_A": 0.02, "guest_Bader_charge_e": -1.3}}], "at_the_interface": [{"form": "in place of Ir, 1.4 Å from the plane (the roomiest site)", "such_places_per_nm2": 0.79, "r²SCAN": {"site_without_the_guest": {"neighbours": "6 Ir at a mean 2.70 Å, 5 Al at a mean 2.92 Å and 4 O at a mean 3.81 Å", "Voronoi_volume_A3": 17.8}, "guest_off_that_site_A": 0.34, "guest_to_neighbours_A": {"Ir": [2.45, 2.47, 2.47, 2.53, 2.54, 2.55], "Al": [2.96, 2.99, 3.1, 3.25, 3.51]}, "guest_Voronoi_volume_A3": 17.7, "largest_move_of_the_host_A": 0.8, "guest_Bader_charge_e": -0.07, "segregation_energy_eV": -5.47}}, {"form": "in place of Ir, 1.3 Å from the plane", "such_places_per_nm2": 0.79, "r²SCAN": {"site_without_the_guest": {"neighbours": "7 Ir at a mean 2.74 Å, 5 Al at a mean 3.06 Å and 3 O at a mean 3.69 Å", "Voronoi_volume_A3": 17.7}, "guest_off_that_site_A": 0.65, "guest_to_neighbours_A": {"Ir": [2.29, 2.32, 2.35, 2.39], "Al": [2.93, 3.1, 3.18, 3.34, 3.58]}, "guest_Voronoi_volume_A3": 17.3, "largest_move_of_the_host_A": 0.33, "guest_Bader_charge_e": 0.08, "segregation_energy_eV": -4.63}}, {"form": "off its site, 0.3 Å from the plane, with one Ir site left empty 1.8 Å away", "such_places_per_nm2": 0.79, "r²SCAN": {"site_without_the_guest": {"neighbours": "6 Al at a mean 2.61 Å, 5 Ir at a mean 2.92 Å and 3 O at a mean 3.74 Å", "Voronoi_volume_A3": 16.1}, "guest_off_that_site_A": 1.84, "guest_to_neighbours_A": {"Ir": [2.12, 2.24], "Al": [2.73, 3.26, 3.39]}, "guest_Voronoi_volume_A3": 20.9, "largest_move_of_the_host_A": 0.65, "guest_Bader_charge_e": 0.17, "segregation_energy_eV": -4.06}}, {"form": "in place of Ir, 1.1 Å from the plane", "such_places_per_nm2": 0.79, "r²SCAN": {"site_without_the_guest": {"neighbours": "5 Al at a mean 2.58 Å, 6 Ir at a mean 2.87 Å and 3 O at a mean 3.58 Å", "Voronoi_volume_A3": 15.1}, "guest_off_that_site_A": 1.0, "guest_to_neighbours_A": {"Ir": [2.14, 2.18, 2.29], "Al": [2.49, 2.73, 2.92, 2.94]}, "guest_Voronoi_volume_A3": 15.6, "largest_move_of_the_host_A": 1.2, "guest_Bader_charge_e": -0.03, "segregation_energy_eV": -4.06}}, {"form": "in place of Ir, 1.6 Å from the plane", "such_places_per_nm2": 0.79, "r²SCAN": {"site_without_the_guest": {"neighbours": "2 Al at a mean 2.51 Å, 7 Ir at a mean 2.73 Å and 2 O at a mean 3.41 Å", "Voronoi_volume_A3": 15.0}, "guest_off_that_site_A": 0.73, "guest_to_neighbours_A": {"Ir": [2.3, 2.35, 2.36, 2.43, 2.43], "Al": [2.83, 2.95, 3.08, 3.28], "O": [2.9]}, "guest_Voronoi_volume_A3": 14.0, "largest_move_of_the_host_A": 0.56, "guest_Bader_charge_e": 0.08, "segregation_energy_eV": -4.02}}, {"form": "in place of Ir, 1.1 Å from the plane", "such_places_per_nm2": 0.79, "r²SCAN": {"site_without_the_guest": {"neighbours": "5 Al at a mean 2.63 Å, 6 Ir at a mean 2.89 Å and 3 O at a mean 3.81 Å", "Voronoi_volume_A3": 15.6}, "guest_off_that_site_A": 0.82, "guest_to_neighbours_A": {"Ir": [2.17, 2.23, 2.37], "Al": [2.52, 2.74, 2.87]}, "guest_Voronoi_volume_A3": 16.2, "largest_move_of_the_host_A": 0.88, "guest_Bader_charge_e": -0.19, "segregation_energy_eV": -3.84}}, {"form": "in place of Ir, 1.2 Å from the plane (the tightest site)", "such_places_per_nm2": 0.79, "r²SCAN": {"site_without_the_guest": {"neighbours": "6 Al at a mean 2.53 Å, 5 Ir at a mean 2.91 Å and 3 O at a mean 3.62 Å", "Voronoi_volume_A3": 14.4}, "guest_off_that_site_A": 0.8, "guest_to_neighbours_A": {"Ir": [2.27, 2.31], "Al": [2.43, 2.46, 2.66, 2.74]}, "guest_Voronoi_volume_A3": 16.6, "largest_move_of_the_host_A": 0.8, "guest_Bader_charge_e": -0.79, "segregation_energy_eV": -2.88}}], "lowest_form": {"segregation_energy_eV": {"r²SCAN": -5.47, "PBEsol": -4.92, "RPBE": -4.68}, "agreement": "The methods agree on the sign. In r²SCAN, PBEsol and RPBE the interface binds the guest. They span 0.79 eV, or 14% of the largest."}, "cohesion": {"method": "The cell is parted between its two materials by 13 Å of vacuum, with a dipole correction, and relaxed. The change in the work of separation is the guest's energy on the faces less that in its lowest form at the interface (Rice and Wang's measure), so a positive one strengthens it and a negative one embrittles it. This is ideal brittle parting, with no plasticity, and it matters only as far as the guest gathers there. r²SCAN relaxed 5 of the potential's forms on the faces. The two materials stay joined at the cell's second interface.", "lab_check": "This sort missed its lab check, of the sign of a guest's effect on adhesion. With the guest in the lowest form that counted on either face, r²SCAN (in some cases r²SCAN+rVV10) had the right sign in 12 of 13 cases where it lowers a measured adhesion, and in 6 of 11 where it raises one (3 of 11 before we found values on oxides' faces unsound, and stopped counting them). With the guest kept on the wire's face those were 9 of 13 and 9 of 11. Most of the measurements are loose, and a bare face can be far more reactive than a real one.", "doubts": ["The bare oxygen-rich face is far more reactive than a real one, and the lowest way of pairing its oxygens wasn't searched for.", "Some of these results are doubtful; see the notes after them."], "with_the_guest_on_the_face_of_the_wire": {"form": "in place of Ir, 0.2 Å beneath the outermost plane of the face of IrAl", "r²SCAN": {"site_without_the_guest": {"neighbours": "3 Al at a mean 2.50 Å and 2 Ir at a mean 2.73 Å"}, "guest_off_that_site_A": 0.37, "guest_to_neighbours_A": {"Al": [2.34, 2.63], "Ir": [2.44, 2.58]}, "largest_move_of_the_host_A": 1.22, "guest_Bader_charge_e": -0.91, "change_in_work_function_eV": 0.08, "segregation_energy_eV": -5.3}, "at_this_coverage": {"r²SCAN": {"J_m2": 0.02, "percent_of_the_clean_work": 0.3}}}, "with_the_guest_on_the_face_of_the_other_material": "No value is given. That parting may be the easier one.", "notes_on_the_results": {"doubts": ["Relaxed again without the guest, the host of the form on the IrAl ends in another form, 0.40 eV below the clean parted cell in r²SCAN. The guest's energies there count from that host. If it takes that form only once the guest has gone, they're too high by as much.", "A form on the faces that relaxed about 1.5 eV lower isn't counted, since in it the guest and another defect lie apart.", "In r²SCAN, on the faces, the cell without the guest is magnetic, which may be an artefact.", "The clean IrAl parts more easily within itself, so this isn't where the joint would break, and its own atoms may also gain by staying on the other face.", "So its faces are metastable, and the value of a guest that disturbs them is unsure by up to about 1.8 eV."]}}, "structure": {"about": "The lowest form at the interface, relaxed in r²SCAN, in Å, from the guest outwards. The interface is normal to z.", "cell": [[0.0, 8.467, 0.0], [-14.968, 0.0, 0.0], [-0.551, -0.964, 24.381]], "atoms": "P 0.00 0.00 0.00; Ir -1.43 1.99 -0.01; Ir -1.40 -0.04 -2.03; Ir -1.45 -2.00 0.06; Ir 1.50 -2.04 0.01; Ir 1.50 2.05 0.03; Ir 1.52 -0.05 -2.05; Al 0.05 2.13 -2.06; Al 0.01 -2.20 -2.02; Al -2.98 0.00 0.87; Al 3.17 -0.17 0.67; Al 1.08 -2.46 2.26; O -2.76 0.65 2.61; O 2.94 0.37 2.51; Al 0.06 -0.05 -4.11; Al -2.96 2.07 -1.97; Al -2.94 -2.14 -1.96; O 1.39 -1.50 3.61; Al 3.01 2.06 -2.00; Al -0.13 4.13 0.60; Al 3.05 -2.14 -2.01; Al 3.26 2.10 2.06; Al -2.75 2.61 2.35; Si 2.28 -0.21 3.92; O -1.48 2.79 3.53; O 0.27 -4.01 2.53; Ir -1.45 2.05 -4.14; O 1.40 0.98 4.54; Ir -4.44 -1.98 0.07; Ir -4.47 1.93 0.11; Ir -4.43 -0.03 -2.04; Ir -1.45 -2.15 -4.14; Ir -1.46 4.19 -2.04; Ir 1.55 2.07 -4.15; Ir 1.53 4.21 -2.04; Ir 1.55 -2.17 -4.15; Ir 4.49 2.06 -0.01; Ir 4.51 -0.05 -2.09; Si -3.01 -0.27 3.98; Al -2.96 -0.04 -4.08; Ir 4.59 -2.16 0.03; Al 3.04 -0.05 -4.14; Al 2.99 -4.22 0.09; Ir -3.01 4.20 0.39; O -1.71 -0.70 4.88; Al -3.78 -2.93 2.31; O -3.70 -1.62 3.47; Si -0.45 3.92 3.94; O -1.16 -3.23 4.55; Al 0.04 4.19 -4.12; O 3.78 3.01 3.41; Al 6.02 0.01 0.09; O 3.48 -0.60 4.94; O 0.70 3.44 4.97; Si -1.23 -2.05 5.65; Al -6.14 -0.16 0.80; Si 1.26 2.10 5.69; O -3.87 0.77 4.88; Ir -1.45 -0.04 -6.22; Ir -4.43 2.07 -4.15; Ir 1.55 -0.07 -6.24; Ir -4.43 -2.17 -4.14; Ir -4.44 4.20 -2.06; Ir 4.53 2.07 -4.15; Ir 4.53 4.20 -2.06; O -3.89 4.03 3.32; Ir 4.54 -2.18 -4.16; Al -2.94 4.18 -4.10; Al -5.91 2.06 -2.00; O 0.21 -1.81 6.33; Al 3.05 4.18 -4.11; Al 0.06 2.08 -6.27; Al -5.92 -2.15 -2.01; Al 0.05 -2.17 -6.28; Al 6.03 2.09 -2.03; Al 6.06 -2.18 -1.99; O 4.17 -3.04 4.36; Al 6.08 -2.21 2.03; Al -6.21 2.20 2.10; O -6.47 0.38 2.59; O 0.24 1.60 6.84; Si 3.91 -2.02 5.59; Ir -5.75 -4.25 0.44; Al -5.92 -0.05 -4.09; Al -2.93 -2.16 -6.25; Al -2.95 2.07 -6.27; Al 3.04 2.07 -6.28; Al 6.03 -0.05 -4.10; O 2.71 2.36 6.35; Al 6.09 4.00 0.65; Al 3.06 -2.17 -6.28; O -2.35 2.05 6.63; O 6.50 -1.24 3.36; Si 4.90 4.08 3.82; Si -3.84 1.82 6.11; O 5.81 -3.94 2.51; O 2.73 -2.57 6.55; O -2.26 -2.52 6.83; Ir -4.43 -0.05 -6.21; Ir -1.44 4.18 -6.21; Ir 1.55 4.19 -6.24; Ir -7.40 2.05 -0.03; Ir 4.53 -0.05 -6.24; O -6.17 2.82 3.69; Ir -7.41 -2.21 0.04; Si -5.14 3.83 4.37; Ir 7.52 -0.05 -2.05; Si 1.35 -2.34 7.35; O -4.45 3.26 5.70; Si -1.13 1.81 7.66; O 6.67 1.12 4.40; O -5.89 -3.24 4.68; O -6.52 -0.70 5.04; O -4.73 -1.80 6.55; Al 0.04 -0.05 -8.31; Al -5.94 4.18 -4.09; Si -7.44 -0.12 3.84; Al 6.05 4.18 -4.09; Si 3.86 1.81 7.35; O 5.26 -1.80 6.43; O 5.91 3.56 4.97; O 5.27 1.61 6.59; Si -6.10 -2.07 5.77; O -1.47 0.49 8.53; O 3.46 0.37 7.97; Ir -1.45 2.09 -8.32; Ir -4.44 4.19 -6.21; Ir 1.58 2.05 -8.33; Ir -1.43 -2.18 -8.33; O 1.51 -1.25 8.52; Ir -7.41 4.18 -2.05; Si -3.65 -2.31 7.62; Ir 4.54 4.16 -6.23; Ir 1.56 -2.18 -8.36; Si 6.42 2.16 5.60; O -4.84 1.30 7.27; Ir 7.54 2.05 -4.15; Al -5.93 2.07 -6.25; Ir 7.53 -2.16 -4.14; Al -2.92 -0.07 -8.37; Al -5.94 -2.16 -6.25; O 0.92 -3.75 8.02; Al 6.04 2.06 -6.26; Al 6.02 -2.17 -6.26; Al 3.05 -0.07 -8.44; O -1.02 3.09 8.64; Al 0.08 4.14 -8.43; O -3.50 -1.18 8.75; Si 2.52 -0.17 9.17; Ir -4.42 -2.15 -8.28; Ir -4.44 2.06 -8.33; Ir 4.54 -2.17 -8.33; Ir 4.54 2.04 -8.36; Al -2.95 4.20 -8.29; Ir 7.53 -0.06 -6.21; Al 3.08 4.17 -8.38; Si -2.56 -0.13 9.53; O 4.01 2.86 8.57; O -7.19 2.39 6.45; O 1.72 1.07 9.78; O -4.15 -3.66 8.35; Si 6.30 -2.37 7.52; Si -6.30 1.86 7.69; Al -5.93 -0.04 -8.30; Si 0.03 -4.31 9.25; O -7.22 -2.51 6.86; Al 6.06 -0.08 -8.35; Ir -1.38 0.14 -10.30; Ir 1.40 0.15 -10.32; O -0.78 -3.09 9.92; Ir 7.53 4.18 -6.21; O 5.83 -3.82 8.05; Al 0.08 -2.29 -10.48; O -3.56 1.00 10.14; O 3.37 -0.84 10.35; O 6.33 -1.39 8.81; O -1.84 -0.87 10.75; O -7.05 0.61 8.36; O 0.94 3.45 10.37; Al -5.92 4.16 -8.32; O 3.93 -3.30 9.83; O -6.12 3.06 8.75; Al 6.05 4.18 -8.34; Al -3.02 2.06 -10.56; Si 1.10 1.96 10.98; Ir -4.49 0.06 -10.30; Al 3.09 1.98 -10.68; Ir -1.57 4.34 -10.31; Ir 1.67 4.25 -10.37; Si 4.89 -4.43 9.21; Al 3.00 -2.07 -10.75; Ir 4.66 0.00 -10.37; Ir 7.54 2.07 -8.30; Ir 7.53 -2.17 -8.32; Al -0.31 2.25 -11.29; Si -1.41 -2.35 11.20; O -0.27 1.33 11.47; Si -5.16 -4.31 9.43; Si 3.59 -2.28 11.04; Si 7.10 -0.16 9.49; Al -3.19 -1.97 -11.26; O 6.08 0.85 10.21; O -4.27 3.45 10.60; O 0.16 -1.21 -11.90; Ir -4.39 4.42 -10.28; Si -3.83 2.08 11.28; Ir 4.67 4.42 -10.32; Al -5.95 -2.14 -10.44; O -6.13 -3.21 10.12; Al 6.01 2.10 -10.52; O 5.83 3.47 10.41; O 2.34 -2.79 11.90; O -2.64 -3.19 11.80; O -2.03 2.99 -12.00; O -6.81 -0.71 10.60; O 2.61 3.01 -12.06; Al -5.98 2.22 -11.10; Ir 7.63 0.18 -10.30; Al 6.29 -2.08 -11.08; Si 6.03 2.10 11.24; O -4.40 2.59 -11.98; Si -6.35 -2.10 11.26; O 4.84 -2.11 12.08; O -4.99 -1.94 12.14; Ir 7.58 4.29 -10.30; O 5.40 2.82 -12.06; O -6.91 -1.59 -11.98; O -7.56 2.20 12.11"}, "notes_on_the_results": {"doubts": ["In r²SCAN, at the interface, the cell without the guest is magnetic, which may be an artefact."]}, "run_times": ["relaxations with the learned potential PET-MAD, which propose the guest's sites, 3 runs (128 to 228 atoms): 65 to 1,165 s each on 16 vCPUs (AMD EPYC).", "r²SCAN relaxation, 2 runs (128 atoms): 139 to 311 s each on 8 vCPUs (AMD EPYC).", "r²SCAN single point, with a search for lower electronic states, in the DFT code, 2 runs (128 atoms): 34 to 35 s each on one H200.", "PBEsol stresses of the perfect crystal, for its lattice, in the DFT code (2 atoms): 8 s on 16 vCPUs (AMD EPYC).", "PBEsol single point, with a search for lower electronic states, in the DFT code, 2 runs (128 atoms): 94 to 143 s each on 16 vCPUs (AMD EPYC, Intel Xeon).", "RPBE stresses of the perfect crystal, for its lattice, in the DFT code (2 atoms): 8 s on 16 vCPUs (AMD EPYC).", "RPBE single point, with a search for lower electronic states, in the DFT code (128 atoms): 127 s on 16 vCPUs (AMD EPYC).", "RPBE single point, with a search for lower electronic states, in the DFT code (128 atoms): 27 s on one H200.", "r²SCAN relaxation, 2 runs (228 atoms): 25 to 26 s each on one H100.", "r²SCAN relaxation, 22 runs (228 atoms): 283 to 2,205 s each on 16 vCPUs (AMD EPYC, Intel Xeon).", "r²SCAN single point, with a search for lower electronic states, in the DFT code, 5 runs (228 atoms): 119 to 329 s each on one H100.", "r²SCAN single point, with a search for lower electronic states, in the DFT code, 7 runs (228 atoms): 675 to 1,214 s each on 32 vCPUs (AMD EPYC, Intel Xeon).", "PBEsol single point, with a search for lower electronic states, in the DFT code (228 atoms): 518 s on 32 vCPUs (Intel Xeon).", "PBEsol single point, with a search for lower electronic states, in the DFT code, 5 runs (228 atoms): 33 to 60 s each on one H100.", "RPBE single point, with a search for lower electronic states, in the DFT code (228 atoms): 253 s on 32 vCPUs (AMD EPYC).", "RPBE single point, with a search for lower electronic states, in the DFT code, 5 runs (228 atoms): 39 to 93 s each on one H100."]}